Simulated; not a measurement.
{"formula": "DyRh3B2", "space_group": "P6/mmm", "property": "relaxed structure and formation energy", "method": {"name": "r²SCAN", "program": "our DFT code", "known_error": "On compounds of trivalent lanthanides with 4f in the core in our tests, it missed measured volumes by 1.5% and five formation enthalpies by 0.1 eV per atom on average. Its competing phases and elements may have used one too. Put on one zero, their energies agreed within 0.13 meV per atom in nine of ten, but about one magnetic run in fifty ended in another state."}, "notes": ["A learned potential took the relaxation's first steps, and DFT finished it. No distortion of lower symmetry was looked for, except any that an order of spins or orbitals brings, so the crystal may be unstable against one.", "The hull is built from a list of measured and predicted phases of these elements, in the same method. Most of those were relaxed by a learned potential and then loosely by DFT, which in a few left the potential's cell as it was.", "The states at the Fermi level are averaged over about 0.1 eV.", "The formation energy is relative to hcp Dy (taken without spin, though weak 5d moments would lower it by about 20 meV per atom), fcc Rh and α-rhombohedral B.", "Our list of phases has no other structure of this formula, so none was compared.", "Dy is calculated as trivalent, with its 4f electrons held in the core, so their moment and levels are left out. Its PAW file is pslibrary's, regenerated with an added f projector that was set by agreement with VASP.", "Holding 4f in the core leaves false steps in formation energy from one lanthanide to the next. The energy above the hull mostly cancels these steps. A frozen 4f shell overstates the lanthanides' contraction. In our r²SCAN tests against measured cells, insulators' volumes were typically 2% too large with Pr or Nd and 1 to 2% too small with Dy to Tm, against 0.5% too large with Y, La or Lu."], "structure": {"cell": {"a": 5.385, "c": 3.112}, "sites": [["Dy", "1a", 0, 0, 0], ["Rh", "3g", 0.5, 0, 0.5], ["B", "2c", "1/3", "2/3", 0]], "relaxed_in": "r²SCAN", "before_relaxation": {"source": "a calculated one from the Materials Project", "space_group": "P6/mmm", "cell": {"a": 5.366, "c": 3.146}, "sites": [["Dy", "1a", 0, 0, 0], ["Rh", "3g", 0.5, 0, 0.5], ["B", "2c", "1/3", "2/3", 0]]}}, "values": {"formation_energy_eV_per_atom": -0.79, "energy_above_hull_meV_per_atom": 0, "band_gap_eV": 0.0, "states_at_fermi_level_per_eV_per_atom": 0.35, "unenhanced_sommerfeld_coefficient_mJ_per_K2_per_mol_of_atoms": 0.84, "density_g_per_cm3": 10.47, "volume_Å3_per_atom": 13.03, "magnetic_order_without_4f_moments": "none", "dimensions_of_bonding": 3, "is_polar": false, "nearest_neighbours_Å": {"Rh–B": 2.2, "Dy–B": 3.11}, "neighbours": {"Dy": "6 B at 3.11 Å, 12 Rh at 3.11 Å and 2 Dy at 3.11 Å", "Rh": "4 B at 2.20 Å, 6 Rh (4 at 2.69 and 2 at 3.11 Å) and 4 Dy at 3.11 Å", "B": "6 Rh at 2.20 Å and 3 Dy at 3.11 Å"}, "lowest_mixture_of_other_formulas": [{"formula": "Dy2Rh5B4", "space_group": "Fmmm", "share_of_atoms": 0.55, "formation_energy_eV_per_atom": -0.803, "structure_is_by_analogy": true}, {"formula": "Dy2Rh9B6", "space_group": "P6/mmm", "share_of_atoms": 0.283, "formation_energy_eV_per_atom": -0.71, "structure_is_from": "the Materials Project"}, {"formula": "DyRh3B", "space_group": "Pm-3m", "share_of_atoms": 0.167, "formation_energy_eV_per_atom": -0.865, "structure_is_from": "the Materials Project"}], "energy_above_that_mixture_meV_per_atom": -3}, "notes_on_the_results": {"notes": ["The relaxed crystal is itself among the listed phases, one from the Materials Project, and the Materials Project or the COD lists a sample in its space group.", "No lower state came from starting with parallel spins."]}, "run_times": {"relaxation_and_ground_state": ["The learned potential PET-OMat, first guess at the structure, which DFT may not use (6 atoms): 8 s on 4 vCPUs (Intel Xeon).", "Our DFT code, r²SCAN single point, 5 runs (6 atoms): from 5 s (200 k-points, spin-polarised) to 10 s (1,296 k-points) on 4 vCPUs (AMD EPYC), summing to 37 s.", "Our DFT code, r²SCAN relaxation, 2 runs (6 atoms, 5 steps): 10 s (588 k-points) and 15 s (1,296 k-points) on 4 vCPUs (AMD EPYC).", "Our DFT code, r²SCAN single point with band energies (6 atoms, 832 k-points, bands at 223 k-points): 11 s on 4 vCPUs (AMD EPYC).", "Together these used 5.4 vCPU-minutes."]}}